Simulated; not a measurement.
{"formula": "Sr2Ni4GeP3", "space_group": "P4mm", "property": "optical response and colour of a metal", "method": {"name": "r²SCAN", "program": "dft", "known_error": "In our tests on 21 metals, its reflectance near 633 nm missed the measured one by 4 percentage points in the median, but by 19 to 28 in copper, TiN and AuAl₂, and in an earlier test by 38 in VN."}, "notes": ["The spectrum is that of independent particles, without local fields or spin–orbit coupling. The free electrons' damping isn't calculated, but taken as 0.1 eV. The transitions between bands are smeared by 0.1 eV, and their lifetimes, which would smooth peaks and dips, are left out.", "A reflectance is a flat surface's at normal incidence, and the colour is that of its mirror reflection in daylight. They and ε are means over polarisations. The film is free-standing and has that mean ε, and the sunlight is AM1.5G. The sphere is far smaller than the wavelength, and a value for a range is a mean over photon energy.", "The lowest plasmon is taken as the first energy at which ε₁ rises through zero with an ε₂ under 2, or under 5 if that zero is sharp. The strongest peak of energy loss can lie far higher. Over 8 eV ε₁ often grazes zero, so the plasmon can be many eV wide, and another zero could have counted. Its energy hasn't been tested against measurement."], "structure": {"cell": {"a": 3.961, "c": 10.782}, "sites": [["Sr", "1a", 0, 0, 0], ["Sr", "1b", 0.5, 0.5, 0.4889], ["Ni", "2c", 0.5, 0, 0.2509], ["Ni", "2c", 0.5, 0, 0.7492], ["Ge", "1a", 0, 0, 0.6352], ["P", "1a", 0, 0, 0.3512], ["P", "1b", 0.5, 0.5, 0.1521], ["P", "1b", 0.5, 0.5, 0.8417]], "relaxed_in": "r²SCAN", "starting_structure": "a calculated one, made by putting other elements into a structure from the Materials Project or the Crystallography Open Database and relaxing it with the learned potential PET-OMat"}, "values": {"unscreened_plasma_energy_of_free_electrons_eV": 4.49, "least_unscreened_plasma_energy_over_polarisations_eV": 3.18, "polarisation_of_plasmon_and_onset": "across c", "lowest_plasmon_eV": 15.91, "interband_onset_eV": null, "reflectance_percent": {"450 nm": 33, "550 nm": 45, "633 nm": 55, "650 nm": 57}, "permittivity_at_633_nm": {"ε1": -4.1, "ε2": 8.1}, "interband_ε2": {"0.5 eV": 56, "0.75 eV": 32, "1 eV": 20, "1.25 eV": 14, "1.5 eV": 15, "2 eV": 7.7, "3 eV": 6.1, "5 eV": 6.6}, "plasmonic_quality_−ε1/ε2_at_633_nm": 0.5, "colour_CIELAB": {"L*": 73, "a*": 4, "b*": 15, "C*": 15}, "sunlight_absorbed_by_an_opaque_piece_percent": 43, "daylight_through_a_10_nm_film_percent": 48, "width_of_hyperbolic_range_eV": 0.0, "absorption_of_a_small_sphere_in_water_um2_per_um3": {"400 to 700 nm": 29, "700 to 1350 nm": 8.1}, "mean_interband_ε2_from_800_to_2500_nm": 24}, "ground_state": {"method": "r²SCAN", "program": "dft", "energy_above_hull_meV_per_atom": 32, "magnetic_order": "none"}, "notes_on_the_results": {"notes": ["The free electrons' plasma energy is 4.49 eV (5.0 across c and 3.2 along c). The plasmon is given for light polarised across c, where the crystal conducts best. That polarisation's ε₁ first rises through zero at 2.44 eV, but with an ε₂ of 9.3 that is too damped to count as a plasmon. The lowest zero that is sharp, or has little loss, is the plasmon at 15.91 eV.", "Up to 8 eV, the mean ε₂ of the transitions between bands has a local peak of 7.6 at 4.4 eV. For light polarised across c, the ε₂ of the transitions between bands is already over 1 at 0.3 eV, the lowest energy that is looked at, so no onset is given. A clear window, in which it stays under 1 just above the plasmon, is looked for only where the plasmon lies under 5 eV.", "At 633 nm, by axis, ε is −2.4 + 9.5i across c and −7.5 + 5.3i along c. Depending on the polarisation, it reflects 47% across c and 69% along c, a contrast of 22 points.", "Between 0.5 and 5 eV, a small sphere of it in water absorbs with its most prominent peak at 2.25 eV, where its cross-section for each volume is 37 μm² per μm³ and ε is −2.8 + 3.5i for the polarisation that absorbs most. By 5 eV that cross-section has risen further, to 55. The sphere's plasmon needs ε₁ near −3.5 and a small ε₂.", "From 7.27 eV to 8 eV, the highest that is looked at, ε₁ is negative for one polarisation and positive for another, and that is the widest of several such stretches. But to count as hyperbolic it has to be larger in size than ε₂ in both, and no such range is 0.05 eV wide. Within that stretch it comes nearest at 7.52 eV, where ε is 2.9 + 5.8i across c and −0.55 + 5.3i along c."]}, "run_times": {"this_property": ["r²SCAN single point with independent-particle optics (10 atoms, 384 k-points, 192-point k-mesh for the optics, 145 bands, k·p interpolation between the k-points): 1.9 min on 4 vCPUs (AMD EPYC)."]}}